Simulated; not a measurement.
{"formula": "Al6Ge5", "space_group": "R-3c", "property": "elastic stiffness", "method": {"name": "r²SCAN, from the stresses under strains of about 1% with the atoms relaxed, at 0 K", "program": "dft", "known_error": "In our tests of r²SCAN on semiconductors and insulators without moments, the bulk modulus was typically 6% from the measured one (167 crystals), and the shear modulus 4%, mostly too high (57)."}, "notes": ["The constants are the independent ones, in Voigt's notation, with x along a and y in the plane of a and b.", "The first three moduli are a polycrystal's, as Hill's means of Reuss's and Voigt's bounds, and they give the sound speeds and the Debye temperature. The hydrostatic bulk modulus is a single crystal's, in the limit of zero pressure. The minimum conductivity is Cahill's estimate of what vibrations alone would carry in the same solid fully disordered, at high temperature, and isn't the crystal's.", "An elastically stable crystal can still have unstable vibrations."], "values": {"bulk_modulus_GPa": 74.0, "shear_modulus_GPa": 50.1, "young_modulus_GPa": 123, "poisson_ratio": 0.22, "elastically_stable": true, "elastic_constants_GPa": {"C11": 143, "C12": 39.0, "C13": 32.4, "C33": 174, "C44": 41.9, "C14": -0.4}, "density_g_per_cm3": 3.95, "hydrostatic_bulk_modulus_GPa": 73.8, "bulk_modulus_bounds_GPa": [73.8, 74.1], "shear_modulus_bounds_GPa": [49.4, 50.9], "universal_anisotropy_index": 0.16, "bulk_over_shear_modulus": 1.48, "young_moduli_along_x_y_z_GPa": [129, 129, 162], "linear_compressibilities_along_x_y_z_per_TPa": [4.78, 4.78, 3.98], "longitudinal_sound_speed_km_per_s": 5.97, "transverse_sound_speed_km_per_s": 3.56, "mean_sound_speed_km_per_s": 3.95, "debye_temperature_K": 432, "minimum_lattice_thermal_conductivity_W_per_m_K": 0.99}, "structure": {"cell": {"a": 11.455, "c": 11.666}, "sites": [["Al", "36f", 0.0763, 0.2389, 0.4091], ["Ge", "12c", 0, 0, 0.1436], ["Ge", "18e", 0.35, 0, 0.25]], "relaxed_in": "r²SCAN", "starting_structure": "a calculated one from the Materials Project"}, "ground_state": {"method": "r²SCAN", "program": "dft", "energy_above_hull_meV_per_atom": 47, "magnetic_order": "none"}, "notes_on_the_results": {"notes": ["The remaining notes are on the crystal's structure and ground state.", "At its size, the gap in r²SCAN is typically 20 to 40% too narrow, by our tests, and can be under half the real one."]}, "run_times": {"this_property": ["r²SCAN relaxation in a fixed cell for the elastic constants, 5 runs (22 atoms, 128 k-points): from 13 s (2 steps) to 1.8 min (4 steps) on 16 vCPUs (AMD EPYC), summing to 4.9 min."]}}